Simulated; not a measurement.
{"formula": "GeSe", "space_group": "Pnma", "property": "the band gap in LAK, TASK, mTASK or HLE17, semilocal stand-ins for a hybrid", "method": {"name": "a meta-GGA made for gaps, starting from the crystal as relaxed in r²SCAN+rVV10", "program": "VASP 6.6.1", "settings": {"functional": "mTASK"}, "run_in": "mTASK", "in_general": "Each meta-GGA is self-consistent on the ground state's structure and magnetic order, without spin–orbit coupling. In our tests against measured gaps, mean errors for s–p semiconductors and wide-gap insulators were: TASK +0.1 and −0.5 eV, mTASK +0.4 and +0.5, LAK −0.2 and −2.4, HLE17 −0.3 and −1.7, and r²SCAN −0.6 and −2.5. All were low for oxides with empty d shells, and TASK averaged −0.7 in oxides and fluorides. VASP gives the levels, and our own scripts find the band edges. Any check in GPAW calls Libxc through a wrapper of our own for LAK and HLE17, and makes some of its PAW files afresh."}, "values": {"band_gap_in_mTASK_in_eV": 1.5, "excess_of_the_least_direct_gap_over_the_band_gap_in_mTASK_in_eV": 0}, "structure": {"cell": {"a": 10.957, "b": 3.798, "c": 4.547}, "sites": [["Ge", "4c", 0.1242, 0.25, 0.1164], ["Se", "4c", 0.3518, 0.25, 0.9896]], "relaxed_in": "r²SCAN+rVV10", "starting_structure": "a measured one from the Crystallography Open Database"}, "notes_on_the_results": {"notes": ["Band gap in mTASK, by VASP, on the structure that r²SCAN+rVV10 gave: 1.50 eV, direct, at Γ.", "Band gap in r²SCAN+rVV10 itself, by our DFT code in the ground state: 1.03 eV, direct, at Γ."]}, "run_times": {"this_calculation": ["VASP, mTASK ground state and band-edge search (8 atoms, 60 k-points): 3.0 min on 16 vCPUs (Intel Xeon)."]}}